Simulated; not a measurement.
{"formula": "Cu8O8(NO3)", "space_group": "Fmm2", "property": "orbital make-up of the electronic states", "method": {"name": "r²SCAN, with Löwdin's projections of the states", "program": "our DFT code", "known_error": "In our tests on 61 crystals, our DFT code and VASP agreed within 0.05 eV on a centre and 1 point on a share nine times in ten, but another choice of orbitals often changes a share by 10 to 60% of itself, and typically moves a centre by 0.1 eV, or by 0.3 for an early metal's d and 0.7 for a metal's p."}, "notes": ["Our DFT code projects the states on free atoms' orbitals, made orthogonal by Löwdin's method, and our own script averages over energy, so counts and shares are approximate.", "A shell's centre is the mean energy of the middle 80% of its filled states, over all its element's atoms, and its marks are the means around their 10% and 90% points. Its count includes its share of the bonds, so a formally empty shell has one too.", "Energies are from the Fermi level, and states are counted down to −12 eV. A shell may have gaps between its marks, so its centre is a mean and needn't be a level. Weight in a distant band can pull a mark far out, and the centre too.", "Densities of states are of both spins, and are converged to about 5%, except beside narrow peaks and in dips. Those at the Fermi level are averaged over about 0.1 eV, so beside a steep edge they take in its tail.", "The rest of the states lies in shells that aren't named, such as most elements' outer s, or in no orbital, as between the atoms. Most metals' empty p shells aren't projected on, so their neighbours' counts and shares take in part of that weight.", "The remaining notes are on the crystal's structure and ground state.", "Without a U, r²SCAN can turn an insulating oxide or halide with moments into a metal.", "r²SCAN can give a metal moments that are too large, or that the real one lacks, and can choose the wrong order."], "caution": "Some of these results are doubtful; see the notes after them.", "values": {"filled_shells": {"Cu 3d": {"electrons_per_atom": 9.2, "centre_eV": -2.93, "lower_mark_eV": -5.7, "upper_mark_eV": -1.5}, "N 2p": {"electrons_per_atom": 1.8, "centre_eV": -10.19, "lower_mark_eV": -10.3, "upper_mark_eV": -8.2}, "O 2p": {"electrons_per_atom": 4.9, "centre_eV": -4.53, "lower_mark_eV": -7.6, "upper_mark_eV": -1.5}}, "states_at_the_fermi_level_per_eV_per_atom": 0.13, "mean_states_per_eV_per_atom_in_ranges_from_the_fermi_level": {"−1.5 to 0 eV": 0.4, "−0.3 to 0 eV": 0.16, "0 to 0.3 eV": 0.18, "0 to 1.5 eV": 0.29}, "shares_at_the_fermi_level_percent": {"O 2p": 60, "Cu 3d": 37, "the rest": 3}, "states_at_the_fermi_level_per_eV_per_atom_of_its_element": {"Cu 3d": 0.12, "N 2p": 0.001, "O 2p": 0.14}}, "structure": {"cell": {"a": 8.898, "b": 9.325, "c": 10.124}, "sites": [["Cu", "4a", 0, 0, 0], ["Cu", "4a", 0, 0, 0.2346], ["Cu", "8b", 0.25, 0.25, 0.1145], ["Cu", "8c", 0, 0.2482, 0.8621], ["Cu", "8d", 0.2492, 0, 0.3641], ["N", "4a", 0, 0, 0.6252], ["O", "4a", 0, 0, 0.7497], ["O", "8c", 0, 0.1168, 0.5655], ["O", "16e", 0.1483, 0.1431, 0.2566], ["O", "16e", 0.148, 0.14, 0.9735]], "relaxed_in": "r²SCAN", "starting_structure": "a calculated one from the Materials Project"}, "ground_state": {"method": "r²SCAN", "program": "our DFT code", "energy_above_hull_meV_per_atom": 50, "magnetic_order": "ferrimagnetic", "kind_of_order_is_decided_in_this_method": false}, "notes_on_the_results": {"notes": ["What a shell has below the lowest energy that is counted, as in the 2s bands of N, O and F, is left out, so its count can be short. That limit may run through a band here, so the marks and centres of N 2p may depend on it.", "Within 1.5 eV of the Fermi level the density of states, per eV and atom and averaged over about 0.1 eV, is highest (1.00) at the lower end of that range. Within 1.5 eV of the Fermi level it is lowest (0.087) at +0.35 eV.", "The remaining notes are on the crystal's structure and ground state.", "The magnetic order is undecided, since the lowest states are too close to rank with confidence."]}, "run_times": {"this_property": ["Our DFT code, r²SCAN single point with density of states (20 atoms, 7×7×7 k-mesh, 13×13×13 k-mesh for the density of states, spin-polarised): 7.7 min on 16 vCPUs (AMD EPYC)."]}}